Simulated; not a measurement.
{"formula": "C2H6KN4O4P", "space_group": "Fdd2", "property": "refractive index and optical absorption", "method": {"name": "r²SCAN+rVV10 by independent particles, moved to HSE06's gap, without excitons, local fields, phonons or spin–orbit coupling", "program": "dft", "known_error": "In our tests on 54 crystals with direct gaps over 1.2 eV, it missed the refractive index measured below the gap by 3% on average, while Abbe numbers were about a quarter too high, and absorption near the edge was often only half the measured."}, "notes": ["Local fields, which are strong in a molecule or a molecular ion, would lower the index most along its bonds, and can halve the birefringence, though they hardly changed a carbonate's.", "The onsets share the error of HSE06's gap. In our tests on 19 crystals other than halides to which it gave over 6 eV, HSE06 missed the measured gap, mostly an edge of absorption, by 0.65 eV on average, and was usually too narrow.", "Coordinates of k are in the reciprocal axes of the conventional cell.", "The remaining notes are on the crystal's structure and ground state.", "The gap in r²SCAN+rVV10 is typically 20 to 30% too narrow, by our tests."], "values": {"refractive_index_at_long_wavelengths": 1.63, "electronic_permittivity": 2.65, "refractive_index_at_589_nm": 1.64, "refractive_index_at_589_nm_by_polarisation": {"along a": 1.65, "along b": 1.7, "along c": 1.58}, "birefringence_at_long_wavelengths": 0.108, "birefringence_at_589_nm": 0.114, "abbe_number": 56, "onset_of_direct_absorption_at_1_per_μm_eV": 7.01, "onset_above_band_gap_eV": 0.04, "onset_of_direct_absorption_at_10_per_μm_eV": 7.01, "direct_absorption_at_589_nm_per_μm": 0, "efficiency_of_an_ideal_solar_cell_0.5_μm_thick_by_direct_absorption_percent": 0.0}, "structure": {"cell": {"a": 10.336, "b": 12.542, "c": 10.842}, "sites": [["K", "8a", 0, 0, -0.0043], ["C", "16b", 0.0821, 0.1377, 0.7138], ["P", "8a", 0, 0, 0.3133], ["O", "16b", 0.0178, 0.3607, 0.28], ["O", "16b", 0.032, 0.1003, 0.245], ["N", "16b", 0.0981, 0.2987, 0.9497], ["N", "16b", 0.1219, 0.2288, 0.6562], ["H", "16b", 0.0281, 0.2941, 0.8848], ["H", "16b", 0.0669, 0.2939, 0.679], ["H", "16b", 0.1132, 0.4796, 0.2327]], "relaxed_in": "r²SCAN+rVV10", "starting_structure": "a calculated one from the Materials Project"}, "ground_state": {"method": "r²SCAN+rVV10", "program": "dft", "energy_above_hull_meV_per_atom": 30, "magnetic_order": "none"}, "notes_on_the_results": {"notes": ["Every transition is moved up by 1.09 eV, which makes the least direct gap 7.01 eV, as in HSE06. The band gap in HSE06 is 6.97 eV, and without phonons nothing is absorbed between the two.", "The transition across r²SCAN+rVV10's least direct gap, at a point near k = (0.21, 0.25, 0.83), is weak: its Kane energy 2|p|²/m is 0.48 eV, as a mean over polarisations (0.45 along a, 0.93 along b and 0.07 along c). The first transition at that point whose mean Kane energy is 1 eV or more lies 0.08 eV higher. But absorption is strong just above that gap, so the transition across the least direct gap doesn't describe the edge.", "Up to 14 eV, the mean ε₂, smoothed, has peaks of 2.3 at 7.2 eV, 3.2 at 7.8 eV, 2.2 at 8.3 eV and 2.4 at 12.4 eV."]}, "run_times": {"this_property": ["HSE06 single point with band energies (36 atoms, 16 k-points, bands at 3 k-points): 36 s on 16 vCPUs (AMD EPYC).", "r²SCAN+rVV10 single point with independent-particle optics, 2 runs (36 atoms, 4×4×4 k-mesh): 23 s (1 k-point for the optics, 63 empty bands) and 2.4 min (92 empty bands) on 16 vCPUs (AMD EPYC).", "Together these used 54 vCPU-minutes."]}}